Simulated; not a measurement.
{"formula": "C10H7ClN2O2", "space_group": "P2_1", "property": "band gap", "method": {"name": "HSE06, without phonons or spin–orbit coupling, but for the values that name the coupling", "program": "dft", "known_error": ""}, "notes": ["HSE06's band edges were sought on its k-mesh, at points where the ground state's bands lie at or near their edges, and where its own levels pointed to a narrower gap. So a place that symmetry doesn't fix is usually taken from those bands, and is only rough.", "Coordinates of k are in the reciprocal axes of the conventional cell."], "caution": "The crystal's structure or ground state is in some doubt; see the notes after the results.", "structure": {"cell": {"a": 5.432, "b": 5.298, "c": 15.527, "beta": 97.99}, "sites": [["C", "2a", -0.005, -0.0171, 0.417], ["C", "2a", 0.1407, 0.3505, 0.9274], ["C", "2a", 0.1752, 0.2057, 0.8552], ["C", "2a", 0.275, 0.9422, 0.301], ["C", "2a", 0.323, 0.0897, 0.2214], ["C", "2a", 0.352, 0.2826, 0.8043], ["C", "2a", 0.3905, 0.1418, 0.7241], ["C", "2a", 0.4228, 0.7342, 0.3252], ["C", "2a", 0.4392, 0.633, 0.9023], ["C", "2a", 0.4876, 0.5, 0.829], ["H", "2a", 0.0017, 0.2942, 0.9679], ["H", "2a", 0.0178, 0.2022, 0.3056], ["H", "2a", 0.0715, 0.2891, 0.5833], ["H", "2a", 0.0647, 0.0389, 0.8384], ["H", "2a", 0.1366, 0.0094, 0.4734], ["H", "2a", 0.159, 0.6117, 0.5788], ["H", "2a", 0.4576, 0.3042, 0.079], ["O", "2a", 0.2019, 0.2801, 0.2021], ["O", "2a", 0.2613, 0.9548, 0.7015], ["N", "2a", 0.0908, 0.0441, 0.3369], ["N", "2a", 0.2687, 0.5615, 0.9511], ["Cl", "2a", 0.3977, 0.5626, 0.4189]], "relaxed_in": "r²SCAN+rVV10", "starting_structure": "a measured one from the Crystallography Open Database"}, "values": {"band_gap_eV": 1.95, "gap_type": "indirect", "valence_top_at": "Γ", "conduction_bottom_at": "near k = (0.49, 0.47, −0.6)", "least_direct_gap_eV": 2.22, "least_direct_gap_at": "near k = (0.5, 0.13, −0.53)", "band_gap_with_spin_orbit_eV": 1.95}, "ground_state": {"method": "r²SCAN+rVV10", "program": "dft", "energy_above_hull_meV_per_atom": 319, "band_gap_eV": 1.26, "magnetic_order": "none"}, "notes_on_the_results": {"notes": ["Spin–orbit coupling doesn't change the gap in r²SCAN on this structure, and so is taken not to change HSE06's.", "The remaining notes are on the crystal's structure and ground state.", "The crystal's relaxation moved far from the starting structure.", "Its volume ends 7% smaller than in the measured structure from which it began. The calculation leaves out thermal and zero-point expansion."]}, "run_times": {"this_property": ["HSE06 single point with band energies (44 atoms, 36 k-points, bands at 7 k-points): 47 s on 32 vCPUs (AMD EPYC).", "r²SCAN single point (44 atoms, 24 k-points): 22 s on 4 vCPUs (AMD EPYC).", "r²SCAN single point (44 atoms, 100 k-points): 16 s on 16 vCPUs (AMD EPYC).", "r²SCAN single point with band energies, 3 runs (44 atoms, 24 k-points): from 15 s (bands at 47 k-points) to 19 s (bands at 59 k-points) on 16 vCPUs (AMD EPYC), summing to 50 s.", "r²SCAN+SOC single point with band energies (44 atoms, 24 k-points, with a search for the band edges over many further k-points): 92 s on 16 vCPUs (AMD EPYC).", "Together these used 69 vCPU-minutes.", "Of these, the runs added for a study of the band edges with spin–orbit coupling (methods run: r²SCAN, r²SCAN+SOC) used 44 vCPU-minutes.", "A calculation may also rest on runs that weren't added for it."]}}